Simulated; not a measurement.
{"formula": "LaPd3Si2", "space_group": "C2/m", "property": "relaxed structure and formation energy", "method": {"name": "r²SCAN", "program": "dft", "known_error": "On alloys and other crystals with few anions or none in our tests, it missed measured formation enthalpies by 0.05 eV per atom and volumes by 1.5% on average. Its competing phases and elements may have used any of our builds. Put on one zero, their energies agreed within 0.13 meV per atom in nine of ten, but about one magnetic run in fifty ended in another state."}, "notes": ["A learned potential took the relaxation's first steps, and DFT finished it. No distortion of lower symmetry was looked for, except any that an order of spins or orbitals brings, so the crystal may be unstable against one.", "The hull is built from a list of measured and predicted phases of these elements, in the same method. Most of those were relaxed by a learned potential and then loosely by DFT, which in a few left the potential's cell as it was.", "In our tests the cohesive energies of 22 transition metals missed by 0.4 eV per atom on average, and a compound carries its elements' errors in proportion.", "The states at the Fermi level are averaged over about 0.1 eV.", "A label such as La1 counts that element's sites, in the structure's order.", "The formation energy is relative to double hcp La, fcc Pd (ferromagnetic in r²SCAN, unlike the real metal; the moments lower that metal by about 10 meV per Pd atom) and diamond Si.", "Our list of phases has no other structure of this formula, so none was compared."], "values": {"formation_energy_eV_per_atom": -0.901, "energy_above_hull_meV_per_atom": 7, "cohesive_energy_eV_per_atom": 5.16, "band_gap_eV": 0.0, "states_at_fermi_level_per_eV_per_atom": 0.44, "unenhanced_sommerfeld_coefficient_mJ_per_K2_per_mol_of_atoms": 1.03, "density_g_per_cm3": 8.05, "volume_Å3_per_atom": 17.68, "magnetic_order": "none", "dimensions_of_bonding": 3, "is_polar": false, "nearest_neighbours_Å": {"Pd–Si": 2.38, "La–Si": 3.13}, "neighbours": {"La1": "6 Si (2 at 3.15 and 4 at 3.23 Å) and 10 Pd (4 at 3.18, 2 at 3.20 and 4 at 3.69 Å)", "La2": "6 Si (2 at 3.13, 2 at 3.17 and 2 at 3.21 Å) and 10 Pd at 3.19 to 3.54 Å", "Pd1": "4 Si (2 at 2.48 and 2 at 2.59 Å), 4 Pd at 2.87 Å and 4 La at 3.34 Å", "Pd2": "4 Si (2 at 2.44 and 2 at 2.56 Å), 5 Pd (1 at 2.76, 2 at 2.87 and 2 at 3.01 Å) and 3 La (1 at 3.19, 1 at 3.20 and 1 at 3.46 Å)", "Pd3": "4 Si (1 at 2.38, 1 at 2.55 and 2 at 2.61 Å), 5 Pd (1 at 2.76, 2 at 2.87 and 2 at 2.88 Å) and 3 La (2 at 3.22 and 1 at 3.54 Å)", "Pd4": "4 Si (1 at 2.45, 1 at 2.58 and 2 at 2.59 Å), 3 Pd (1 at 2.76 and 2 at 3.03 Å) and 5 La (2 at 3.28, 1 at 3.66 and 2 at 3.69 Å)", "Pd5": "4 Si (1 at 2.39, 2 at 2.56 and 1 at 2.74 Å), 5 Pd (1 at 2.76, 2 at 2.87 and 2 at 3.01 Å) and 3 La (2 at 3.18 and 1 at 3.38 Å)", "Si1": "6 Pd at 2.45 to 2.59 Å and 3 La (1 at 3.15 and 2 at 3.21 Å)", "Si2": "7 Pd at 2.38 to 2.61 Å, 1 Si at 2.89 Å and 2 La at 3.17 Å", "Si3": "5 Pd at 2.44 to 2.74 Å, 1 Si at 2.89 Å and 4 La (2 at 3.13 and 2 at 3.23 Å)"}, "lowest_mixture_of_other_formulas": [{"formula": "LaPd2Si2", "space_group": "I4/mmm", "share_of_atoms": 0.655, "formation_energy_eV_per_atom": -0.958, "structure_is_from": "the Materials Project"}, {"formula": "La3Pd20Si6", "space_group": "Fm-3m", "share_of_atoms": 0.345, "formation_energy_eV_per_atom": -0.812, "structure_is_from": "the Materials Project"}], "energy_above_that_mixture_meV_per_atom": 7}, "structure": {"cell": {"a": 16.473, "b": 4.073, "c": 10.012, "beta": 108.69}, "sites": [["La", "2a", 0, 0, 0], ["La", "4i", 0.153, 0, 0.6949], ["Pd", "2d", 0, 0.5, 0.5], ["Pd", "4i", 0.0457, 0, 0.3355], ["Pd", "4i", 0.2213, 0, 0.3937], ["Pd", "4i", 0.322, 0, 0.038], ["Pd", "4i", 0.3696, 0, 0.7975], ["Si", "4i", 0.201, 0, 0.1301], ["Si", "4i", 0.3635, 0, 0.5557], ["Si", "4i", 0.4702, 0, 0.23]], "relaxed_in": "r²SCAN", "before_relaxation": {"source": "a calculated one from the Alexandria database", "space_group": "C2/m", "cell": {"a": 16.561, "b": 4.084, "c": 10.053, "beta": 108.59}, "sites": [["La", "2a", 0, 0, 0], ["La", "4i", 0.1537, 0, 0.6952], ["Pd", "2d", 0, 0.5, 0.5], ["Pd", "4i", 0.0448, 0, 0.3342], ["Pd", "4i", 0.2209, 0, 0.3937], ["Pd", "4i", 0.3222, 0, 0.0384], ["Pd", "4i", 0.3712, 0, 0.7978], ["Si", "4i", 0.2006, 0, 0.1306], ["Si", "4i", 0.3635, 0, 0.5538], ["Si", "4i", 0.4681, 0, 0.2278]]}}, "notes_on_the_results": {"notes": ["The relaxed crystal is itself among the listed phases, one from Alexandria.", "No lower state came from starting with parallel or opposed spins."]}, "run_times": {"relaxation_and_ground_state": ["The learned potential PET-MAD, first guess at the structure, which DFT may not use (18 atoms): 12 s on 4 vCPUs (AMD EPYC).", "r²SCAN single point, 4 runs (18 atoms, spin-polarised): from 26 s (36 k-points) to 54 s (108 k-points, light settings) on 4 vCPUs, summing to 2.4 min.", "r²SCAN single point, 10 runs: from 11 s (18 atoms, 108 k-points, spin-polarised, light settings) to 46 s (36 atoms, 60 k-points, spin-polarised, light settings) on 16 vCPUs, summing to 3.9 min.", "r²SCAN relaxation (18 atoms, 120 k-points, 5 steps): 26 s on 16 vCPUs (AMD EPYC).", "r²SCAN single point with band energies (18 atoms, 144 k-points, bands at 225 k-points): 25 s on 16 vCPUs (AMD EPYC).", "Together these used 86 vCPU-minutes."]}}